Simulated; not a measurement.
{"formula": "Ba4Hg3In", "space_group": "I4/mmm", "property": "optical response and colour of a metal", "method": {"name": "r²SCAN", "program": "dft", "known_error": "In our tests on 21 metals, its reflectance near 633 nm missed the measured one by 4 percentage points in the median, but by 19 to 28 in copper, TiN and AuAl₂, and in an earlier test by 38 in VN."}, "notes": ["The spectrum is that of independent particles, without local fields or spin–orbit coupling. The free electrons' damping isn't calculated, but taken as 0.1 eV. The transitions between bands are smeared by 0.1 eV, and their lifetimes, which would smooth peaks and dips, are left out.", "A reflectance is a flat surface's at normal incidence, and the colour is that of its mirror reflection in daylight. They and ε are means over polarisations. The film is free-standing and has that mean ε, and the sunlight is AM1.5G. The sphere is far smaller than the wavelength, and a value for a range is a mean over photon energy. The dip is the lowest clear local minimum from 390 to 750 nm, and its place is only rough.", "The lowest plasmon is taken as the first energy at which ε₁ rises through zero with an ε₂ under 2, or under 5 if that zero is sharp. The strongest peak of energy loss can lie far higher."], "structure": {"cell": {"a": 5.943, "c": 16.708}, "sites": [["Ba", "8g", 0, 0.5, 0.126], ["Hg", "2a", 0, 0, 0], ["Hg", "4e", 0, 0, 0.2512], ["In", "2b", 0, 0, 0.5]], "relaxed_in": "r²SCAN", "starting_structure": "a calculated one from the Alexandria database"}, "values": {"unscreened_plasma_energy_of_free_electrons_eV": 3.67, "polarisation_of_plasmon_and_onset": "none, as they are those of the mean ε", "lowest_plasmon_eV": 6.38, "interband_onset_eV": null, "reflectance_percent": {"450 nm": 66, "550 nm": 62, "633 nm": 63, "650 nm": 63}, "permittivity_at_633_nm": {"ε1": -8.2, "ε2": 12}, "dip_in_reflectance": {"wavelength_nm": 390, "reflectance_percent": 48}, "interband_ε2": {"0.5 eV": 58, "0.75 eV": 35, "1 eV": 27, "1.25 eV": 21, "1.5 eV": 15, "2 eV": 11, "3 eV": 3.1, "5 eV": 4.0}, "plasmonic_quality_−ε1/ε2_at_633_nm": 0.69, "colour_CIELAB": {"L*": 83, "a*": 1, "b*": -2, "C*": 2}, "sunlight_absorbed_by_an_opaque_piece_percent": 34, "daylight_through_a_10_nm_film_percent": 39, "width_of_hyperbolic_range_eV": 0.0, "absorption_of_a_small_sphere_in_water_um2_per_um3": {"400 to 700 nm": 41, "700 to 1350 nm": 6.7}, "mean_interband_ε2_from_800_to_2500_nm": 28}, "ground_state": {"method": "r²SCAN", "program": "dft", "energy_above_hull_meV_per_atom": 11, "magnetic_order": "none"}, "notes_on_the_results": {"notes": ["The free electrons' plasma energy is 3.67 eV (3.7 across c and 3.6 along c). The mean ε₁ first rises through zero at 3.68 eV, but with an ε₂ of 2.4 that is too damped to count as a plasmon. With such a loss a zero counts only if its width is under a fifth of its energy, and this one's width is 0.87 eV. The lowest zero that is sharp, or has little loss, is the plasmon at 6.38 eV. By axis, the lowest plasmons are: 6.40 eV (a zero at 3.68 eV is too damped) across c and 3.67 eV along c.", "Up to 8 eV, the mean ε₂ of the transitions between bands has local peaks of 5.2 at 4.2 eV and 2.4 at 7.2 eV. It is already over 1 at 0.3 eV, the lowest energy that is looked at, so no onset is given. A clear window, in which it stays under 1 just above the plasmon, is looked for only where the plasmon lies under 5 eV.", "Between 0.5 and 5 eV, a small sphere of it in water absorbs with its most prominent peak at 3.35 eV, where its cross-section for each volume is 125 μm² per μm³ and ε is −2.6 + 2.4i for the polarisation that absorbs most. The sphere's plasmon needs ε₁ near −3.5 and a small ε₂.", "From 4.22 eV to 4.28 eV, ε₁ is negative for one polarisation and positive for another. But to count as hyperbolic it has to be larger in size than ε₂ in both, and no such range is 0.05 eV wide. Within that stretch it comes nearest at 4.25 eV, where ε is 0.32 + 5.2i across c and −0.37 + 5.4i along c."]}, "run_times": {"this_property": ["r²SCAN single point with independent-particle optics (8 atoms, 200 k-points, 100-point k-mesh for the optics, 156 bands, k·p interpolation between the k-points): 1.9 min on 4 vCPUs (Intel Xeon)."]}}